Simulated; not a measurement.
{"formula": "Mg4P6N12S", "space_group": "I-43m", "property": "Pockels effect", "method": {"name": "r²SCAN perturbation theory for χ⁽²⁾, the Raman tensors, the Born charges and the vibrations at Γ, in a clamped cell at 0 K and at low optical frequency", "program": "The DFT code, with our own scripts for combining those by Veithen, Gonze and Ghosez's formula", "known_error": "In our tests on ten bulk crystals with gaps over 1.5 eV in r²SCAN, a main entry was typically 16% from the measured one and 0.6 to 1.3 times it, but three or four times off against films of AlN and GaN, and other entries were rougher."}, "notes": ["r is in Voigt's notation, with x, y and z along a, b and c. Symmetry gives the entries that aren't listed, and all change sign in the inverted crystal.", "Each largest value is over all polarisations of the light and directions of the field. The field's sense, which isn't given, is the one that makes r positive, and its parts' signs follow that.", "A field E changes the refractive index n by −n³rE/2.", "A direction in square brackets is a lattice vector's.", "The remaining notes are on the crystal's structure and ground state.", "The gap in r²SCAN is typically 20 to 30% too narrow, by our tests."], "structure": {"cell": {"a": 8.285}, "sites": [["Mg", "8c", 0.1713, 0.1713, 0.1713], ["P", "12d", 0.25, 0.5, 0], ["N", "24g", 0.1428, 0.1428, 0.4173], ["S", "2a", 0, 0, 0]], "relaxed_in": "r²SCAN", "starting_structure": "a measured one from the Crystallography Open Database"}, "values": {"largest_r_pm_per_V": 1.05, "largest_n3r_pm_per_V": 7.44, "largest_n3r_over_the_permittivity_along_the_field_pm_per_V": 1.01, "of_the_largest_r": {"light_polarised": "along [111]", "field": "along [111]", "electrons_part_pm_per_V": 0.88, "ions_part_pm_per_V": 0.17, "clamped_permittivity_along_the_field": 7.4, "vibrations_that_give_most": [{"frequency_cm-1": 345, "part_pm_per_V": 0.2, "kinetic_energy": "51% on Mg, 27% on S and 21% on N"}, {"frequency_cm-1": 214, "part_pm_per_V": -0.18, "kinetic_energy": "58% on N, 21% on Mg and 14% on P"}, {"frequency_cm-1": 567, "part_pm_per_V": 0.13, "kinetic_energy": "49% on P and 47% on N"}]}, "r_pm_per_V": {"r41": -0.91}, "electrons_parts_pm_per_V": {"r41": -0.76}, "ions_parts_pm_per_V": {"r41": -0.15}, "refractive_index": 1.921}, "ground_state": {"method": "r²SCAN", "program": "dft", "energy_above_hull_meV_per_atom": 0, "magnetic_order": "none"}, "notes_on_the_results": {"notes": ["The electrons' response keeps r²SCAN's own gap, which is about 5.6 eV on its k-mesh, though a mesh can miss the band edges. The cell is clamped, as above its acoustic resonances, so the part that a piezoelectric strain adds is left out.", "The product n³r is largest for about the same light and field as r.", "The ratio of n³r to the clamped permittivity along the field is largest for about the same light and field as r."]}, "run_times": {"this_property": ["r²SCAN DFPT Raman tensors and χ⁽²⁾ with their ground state (23 atoms, 3×3×3 k-mesh, further k-points of its own for the field's response): 26 s on 16 vCPUs (AMD EPYC).", "r²SCAN DFPT Γ-point phonons, permittivity and Born charges with their ground state (23 atoms, 32 k-points, further k-points of its own for the field's response): 92 s on 16 vCPUs (Intel Xeon).", "Together these used 31 vCPU-minutes."]}}